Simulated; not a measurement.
{"formula": "Pt3In", "space_group": "Pm-3m", "property": "surface energy and work function", "of": {"face": "(1 1 0)", "termination": "half a plane of PtIn, with 2 Pt at 1.42 Å beneath it as cut"}, "method": {"name": "r²SCAN on a slab", "program": "dft", "known_error": "In our r²SCAN tests, work functions were 0.2 eV too low on average and up to 0.7 (37 faces of 16 crystals), and five elements' mean surface energies within 21% of measurement; compounds' are untested."}, "notes": ["The surface stress is rough: in our test on one face of a metal, it went from 0.8 to 1.9 N/m with the mesh and the thickness.", "The cut leaves half of one plane on each side, and a face that ends in a whole plane can have very different values.", "The cut breaks 26.3 Pt–In (2.84 Å) and 26.3 Pt–Pt (2.84 Å) bonds per nm², for the two new faces together.", "The slab is bare and stoichiometric. A learned potential (PET-OMat) chose its cut and starting positions, from which r²SCAN relaxed it. A reconstruction may have been missed, and no other thickness was tried.", "The values leave out spin–orbit coupling."], "caution": "The crystal's structure or ground state is in some doubt; see the notes after the results.", "values": {"surface_energy_J_per_m2": 1.7, "work_function_eV": 4.79, "tensile_surface_stress_averaged_over_directions_N_per_m": 1.8, "outer_atoms_move_out_from_slab_middle_A": {"Pt": -0.24, "In": -0.01}}, "structure": {"cell": {"a": 4.014}, "sites": [["Pt", "3c", 0, 0.5, 0.5], ["In", "1a", 0, 0, 0]], "relaxed_in": "r²SCAN", "starting_structure": "a measured one from the Crystallography Open Database", "slab": {"atoms": 48, "thickness_A": 17.0, "surface_cell": {"a": 5.68, "b": 8.03, "gamma": 90.0}}}, "ground_state": {"method": "r²SCAN", "program": "dft", "energy_above_hull_meV_per_atom": 0, "magnetic_order": "none"}, "notes_on_the_results": {"notes": ["Another cut of this face gives 1.72 J/m², as the mean of its two sides.", "Another cut of this face gives 1.58 J/m².", "The remaining notes are on the crystal's structure and ground state.", "Learned potentials relaxed some other structures of this formula and put them higher, and DFT didn't calculate them, so one may still be lower."]}, "run_times": {"this_property": ["The learned potential PET-OMat, first guess at the structure, which DFT may not use (4 atoms): 6 s on 4 vCPUs (AMD EPYC).", "The learned potential PET-OMat, screening and relaxations of candidate slabs, 3 runs (at most 112 atoms): from 21 s (1 face) to 82 s (8 faces) on 16 vCPUs, summing to 2.2 min.", "r²SCAN relaxation in a fixed cell, 5 runs (cell with vacuum, 4 steps): from 34 s (16 atoms, 81 k-points) to 7.3 min (48 atoms, 35 k-points) on 16 vCPUs (AMD EPYC), summing to 18 min.", "r²SCAN single point, 4 runs (cell with vacuum): from 24 s (28 atoms, 100 k-points) to 2.3 min (48 atoms, 70 k-points) on 16 vCPUs (AMD EPYC), summing to 6.5 min.", "r²SCAN single point, 5 runs: from 8 s (4 atoms, 3,332 k-points) to 1.9 min (8 atoms, 1,610 k-points) on 4 vCPUs (AMD EPYC), summing to 3.9 min.", "Together these used 7.4 vCPU-hours.", "These runs were for 5 cuts of its faces together."]}}